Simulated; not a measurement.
{"formula": "Cu3NbTeSe3", "space_group": "R3m", "property": "band gap", "method": {"name": "HSE06, without phonons or spin–orbit coupling, but for the values that name the coupling", "program": "dft", "known_error": "In our tests on nine compounds of Cu with an early transition metal, HSE06 was usually too wide, by 0.3 eV on average, and in two such oxides of Ag it was within 0.25."}, "notes": ["The change that spin–orbit coupling makes to the gap is from HSE06 made self-consistent with it.", "Coordinates of k are in the reciprocal axes of the conventional cell."], "values": {"band_gap_eV": 1.92, "gap_type": "indirect", "valence_top_at": "zone-boundary point k = (0, 1, 0.5)", "conduction_bottom_at": "zone-boundary point k = (0.5, 0, 0.5)", "least_direct_gap_eV": 2.5, "least_direct_gap_at": "zone-boundary point k = (0.5, 0, 0.5)", "band_gap_with_spin_orbit_eV": 1.82, "least_direct_gap_with_spin_orbit_eV": 2.48}, "structure": {"cell": {"a": 8.19, "c": 9.767}, "sites": [["Cu", "9b", 0.165, 0.835, 0], ["Nb", "3a", 0, 0, 0.1674], ["Te", "3a", 0, 0, 0.4388], ["Se", "9b", 0.1711, 0.8289, 0.7498]], "relaxed_in": "r²SCAN", "starting_structure": "a calculated one from the Open Quantum Materials Database"}, "ground_state": {"method": "r²SCAN", "program": "dft", "energy_above_hull_meV_per_atom": 0, "band_gap_eV": 1.35, "band_gap_with_spin_orbit_eV": 1.29, "magnetic_order": "none"}, "run_times": {"this_property": ["HSE06 single point with band energies, 2 runs (8 atoms): 19 s (3×3×3 k-mesh, bands at 2 k-points) and 70 s (108 k-points, bands at 3 k-points) on 16 vCPUs (AMD EPYC).", "HSE06+SOC single point with band energies (8 atoms, 3×3×3 k-mesh, bands at 2 k-points): 2.7 min on 16 vCPUs (AMD EPYC).", "Together these used 67 vCPU-minutes."]}}